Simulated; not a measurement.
{"step": "MoO2F2* → MoO2F* + F*", "covered_by": "Al*, 16 in the cell, or 14.3 a nm²", "face": "Mo(110)", "about": "Part of a network of reactions for the thermal atomic layer deposition of Mo on itself. The slab was cut from the crystal at rev-vdW-DF2's lattice (a = 3.149 Å), and is 6.7 Å thick, with its lowest 50% of atoms held. In rev-vdW-DF2's tests of this slab with Cl, CO and an adatom, a finer k-mesh than the energies' moved an energy of adsorption by up to 0.03 eV (1.5%), a wider cell (where the site was the same) by 0.02 eV (0.8%), and more held layers by 0.02 eV (0.9%), where the percentages are of those energies' mean size. ", "method": "Plane-wave PAW DFT in our DFT code. rev-vdW-DF2 made the structures and vibrations, from starts that learned potentials proposed, and r²SCAN+rVV10, optB88-vdW and RPBE are single points on those structures. optB88-vdW is close kin to rev-vdW-DF2, so their agreement shows little. RPBE has no dispersion, so it binds large fragments too weakly, to the slab and to each other. A star marks what is adsorbed. Energies are electronic, with no zero-point energy unless they say so. PET-MAD ran with D3 dispersion. The slab is Mo64, with its lowest 32 atoms held, in a cell of 1.12 nm² by 25 Å, with a dipole correction. Its k-mesh is 2×2 shifted for structures and 3×3 for energies, which are extrapolated from a Gaussian smearing of 0.2 eV. Each energy had a search for lower electronic states. rev-vdW-DF2's also tested for a magnet, and the other methods have spin only where it found one. In a bond or a structure the slab's atoms are marked (s) and the layer's (l), and z is from the slab's highest atom under the layer alone. Atoms count as bonded within 1.22 times the sum of their covalent radii plus 0.1 Å, and hollows of different stacking aren't told apart. Wavenumbers are with the slab held still, so by the reduced mass the stretch of a bond to one of its atoms is too low, by up to about half where that atom is much the lighter. The layer is held still too, so the stretch of a heavy atom's bond to one of its light atoms can be several times too low. The layer serves as the surface. Its atoms stay near their places in the lowest arrangement found in which all touch the slab, and none of the slab's moves by over about 1.8 Å. Each energy is taken against that layer alone. Whatever the equation names is added to the whole layer. Whether such a layer would form, or last at a process's temperature, isn't tested here. Each reactant and product is at its lowest found, in a cell of its own with the whole layer.", "the_layer_alone_in_rev-vdW-DF2": {"copies_by_their_bonds": {"Al to 3 Mo": 16}, "contacts_of_bonding_length_between_copies": {"Al–Al": 48}}, "search": "The learned potential PET-MAD began 18 scans and 40 guesses with the bonds half made, and refined the lowest. DFT tried 4 of its lowest paths, and a lower one may exist. Moves between sites are taken to be faster than the step.", "known_errors": ["Against 15 barriers of small molecules on Ru, Rh, Ir and NiAl, derived from measurements (three are those of functionals that match molecular beams, one of them RPBE), the mean absolute error was 0.41 eV (46% of the mean size) in rev-vdW-DF2, 0.50 (55%) in r²SCAN+rVV10, 0.35 (39%) in optB88-vdW and 0.16 (18%) in RPBE. On average rev-vdW-DF2 put the 7 from the gas 0.56 eV (77%) too low, the 5 splittings on the surface 0.29 eV (31%) too low and the 3 recombinations 0.28 eV (22%) too high. In rev-vdW-DF2, 29 differences between them of over 0.2 eV (0.87 on average) were 58% off, and 86% had the right sign. So rev-vdW-DF2 missed our pass mark (0.2 eV and 25%, with differences under 50% off and 85% right in sign). RPBE met it. Trends between faces are barely tested. No measured case had a halogen, a precursor or a large ligand, or was on Mo or a silicide.", "In all 26 whole reactions that were checked against tabulated enthalpies (of metal halides, carbonyls and RuO₄), all four methods put the way from the gaseous precursor to the film too far uphill, by a mean 1.6 to 1.9 eV a molecule (47% to 57% of the mean size). Their spread doesn't show this error, and how it's shared among the steps is unknown.", "That check is of clean faces. Among spectators only two values were checked, water's binding among O on Ru and CO's barrier to burning among O on Rh (with 0.44 of a layer, against the measured 0.5), and the mean absolute error was 0.18 eV (20% of the mean size) in rev-vdW-DF2, 0.33 (37%) in r²SCAN+rVV10, 0.18 (21%) in optB88-vdW and 0.27 (30%) in RPBE. These are too few for a pass.", "A lower arrangement may exist. A fragment that is no step's reactant has seldom had such a start.", "Of 161 random states and tops on covered faces, a search twice as long from another seed found one lower by over 0.1 eV for 29 (18%), by 1.12 eV at most, and only a higher one for 25. It found one for 1 of the 2 that had none.", "In 14 random cases with no spin in the narrower cells, VASP's r²SCAN+rVV10 gave the saddles' heights over their two ends within 0.008 eV of this program's on average (1.0% of their mean size), and 0.04 eV at worst."], "outcome": "The top is a saddle that was converged on DFT's forces, with a negative curvature along its mode. DFT relaxations from its two sides gave the structures before and after it. Those could stop at 0.05 eV/Å, so either may be a shelf and no true minimum.", "top_above_the_reactants_eV": {"covered": {"rev-vdW-DF2": 0.02, "r²SCAN+rVV10": 0.04, "optB88-vdW": 0.01, "RPBE": 0.01, "range": "0.03 eV, of values near zero (0.03 eV without RPBE)"}, "clean": {"rev-vdW-DF2": 0.45, "r²SCAN+rVV10": 0.43, "optB88-vdW": 0.42, "RPBE": 0.48}}, "top_above_the_free_molecule_eV": {"covered": {"rev-vdW-DF2": -3.24, "r²SCAN+rVV10": -4.02, "optB88-vdW": -3.5, "RPBE": -1.81, "range": "2.21 eV, 70% of their mean size (0.78 eV without RPBE)", "signs": "agree"}, "clean": {"rev-vdW-DF2": -3.6, "r²SCAN+rVV10": -4.11, "optB88-vdW": -3.66, "RPBE": -2.03}}, "rise_of_the_top_from_the_clean_face_eV": {"rev-vdW-DF2": 0.36, "r²SCAN+rVV10": 0.09, "optB88-vdW": 0.17, "RPBE": 0.22, "range": "0.27 eV, 129% of their mean size (0.27 eV without RPBE)", "signs": "agree"}, "rates": {"about": "By transition-state theory, at kT/h over the highest in free energy of the top and the two sides, with no tunnelling, diffusion or count of equivalent paths. Where two fragments meet, a constant is per site, and is to be multiplied by both coverages. The adsorbate's atoms vibrate harmonically on a rigid slab, with imaginary modes and those under 50 cm⁻¹ raised to that, which understates the entropy of what is loosely bound. They leave out the layer's own vibrations and the entropy of its arrangements. The products apart have no energy here, so no rise to them is counted.", "°C": [200, 300, 400], "forward": {"rev-vdW-DF2_zero_point_change_to_the_top_eV": -0.01, "rev-vdW-DF2_prefactor_over_the_top_at_300_°C_per_s": "3.8e+12", "log10_rate_constant_per_s": {"rev-vdW-DF2": [12.5, 12.6, 12.6], "r²SCAN+rVV10": [12.3, 12.3, 12.4], "optB88-vdW": [12.6, 12.6, 12.6], "RPBE": [12.6, 12.6, 12.6], "range": [0.3, 0.3, 0.2], "range_without_RPBE": [0.3, 0.3, 0.2]}}, "from_the_gas": {"about": "Of an ideal gas that is trapped at every collision, and then either leaves or takes this step, on 15 sites a nm².", "collisions_per_site_and_s_at_10_Pa": [6300.0, 5700.0, 5300.0], "log10_chance_per_collision": {"rev-vdW-DF2": [0.0, 0.0, 0.0], "r²SCAN+rVV10": [0.0, 0.0, 0.0], "optB88-vdW": [0.0, 0.0, 0.0], "RPBE": [0.0, 0.0, 0.0], "range": [0.0, 0.0, 0.0], "range_without_RPBE": [0.0, 0.0, 0.0]}}}, "in_rev-vdW-DF2": {"apart": {"MoO2F2*": "Mo to 3 Al; F to 1 Al; O to 3 Al; O to 2 Al"}, "along_the_path": {"before": {"eV_against_the_top_on_the_structures_mesh": -0.02, "parting_Mo1–F2_Å": 2.2, "bonded": "Mo to 3 Al; F to 1 Al; O to 3 Al; O to 2 Al"}, "top": {"eV_against_the_top_on_the_structures_mesh": 0.0, "parting_Mo1–F2_Å": 2.39, "bonded": "Mo to 3 Al; F to 2 Al; O to 3 Al; O to 2 Al"}, "after": {"eV_against_the_top_on_the_structures_mesh": -0.24, "parting_Mo1–F2_Å": 3.29, "bonded": "Mo to 4 Al; F to 2 Al; O to 2 Al (×2)"}}, "at_the_top": {"bonds_to_the_slab_Å": {"Mo1–Al(l)": [2.56, 2.66, 2.9], "F2–Al(l)": [1.84, 2.39], "O4–Al(l)": [1.86, 2.0, 2.02], "O5–Al(l)": [1.85, 1.93]}, "own_bonds_Å": {"Mo1–F2": 2.39, "Mo1–F3": 1.86, "Mo1–O4": 2.12, "Mo1–O5": 1.96}, "bader_charge_e": -3.77, "bader_charges_e": {"Mo1": 0.89, "F2": -0.91, "F3": -0.61, "O4": -1.65, "O5": -1.49}, "work_function_eV": {"the_layer_alone": 4.59, "with_it": 4.78}, "moment_of_the_cell_μB": 1.37, "wavenumbers_cm-1": "92i 76 83 127 146 176 180 296 343 379 388 404 480 574 645", "structure_Å": "Mo1 0.00 0.00 4.21; F2 -1.99 1.24 3.78; F3 -0.86 -0.69 5.72; O4 0.50 1.87 3.36; O5 1.82 -0.34 3.58; Al(l) -0.61 -1.39 2.15; Al(l) -1.06 1.37 2.20; Al(l) 1.94 1.19 2.41; Al(l) -3.84 1.05 2.29; Al(l) 0.61 3.60 2.32; Al(l) 2.25 -1.55 2.24"}}, "doubts": ["Some of these results are doubtful; see the notes after them."], "notes_on_the_results": {"doubts": ["In rev-vdW-DF2 1 of 6 starts of MoO2F2* didn't stay as they were. The lowest of those became MoO2F* + F*, 0.23 eV below the given state, which may be short-lived.", "On PET-MAD 56 of 112 starts of MoO2F2* broke up, so it may split as it lands. Its state is only the lowest that stayed whole.", "On PET-MAD 37 of 112 starts of MoO2F2* on the clean face broke up, so it may split as it lands. Its state is only the lowest that stayed whole."]}, "run_times": ["a search for a fragment's layers with the learned potential PET-MAD (82 atoms): 610 s on 16 vCPUs (AMD EPYC).", "anneals by molecular dynamics, and relaxations with a learned potential, and not DFT (80 atoms): 119 s on one shared H100.", "relaxations with a learned potential, and not DFT (80 atoms): 1 s on one shared H100.", "rev-vdW-DF2 relaxation of a slab in our DFT code, 3 runs (80 atoms): 33 to 58 s each on 16 vCPUs (AMD EPYC).", "rev-vdW-DF2 single point on a slab in our DFT code, with a search for lower electronic states, 5 runs (80 to 85 atoms): 21 to 760 s each on 16 vCPUs (AMD EPYC, Intel Xeon).", "a search for a fragment's poses with the learned potential PET-MAD (85 atoms): 1,017 s on 16 vCPUs (AMD EPYC).", "a search for a step's saddles with the learned potential PET-MAD (85 atoms): 1,110 s on 16 vCPUs (Intel Xeon).", "rev-vdW-DF2 search for a saddle and its ends in our DFT code, with the learned potential PET-MAD choosing the steps, 2 runs (85 atoms): 1,912 to 6,413 s each on 16 vCPUs (Intel Xeon).", "r²SCAN+rVV10 single point on a slab in our DFT code, with a search for lower electronic states, 3 runs (80 to 85 atoms): 193 to 1,497 s each on 16 vCPUs (AMD EPYC, Intel Xeon).", "optB88-vdW single point on a slab in our DFT code, with a search for lower electronic states, 3 runs (80 to 85 atoms): 53 to 706 s each on 16 vCPUs (AMD EPYC, Intel Xeon).", "RPBE single point on a slab in our DFT code, with a search for lower electronic states, 3 runs (80 to 85 atoms): 50 to 634 s each on 16 vCPUs (AMD EPYC, Intel Xeon).", "rev-vdW-DF2 force constants of an adsorbate by finite differences in our DFT code, 2 runs (85 atoms): 890 to 2,386 s each on 16 vCPUs (Intel Xeon)."]}